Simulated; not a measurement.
{"material": "amorphous Er₀.₆Al₀.₄O₁.₀₉N₀.₂₇ on GaN", "family": "amorphous insulators on GaN and silicon carbide", "design": {"channel": "GaN", "host": "Er", "guest": "Al", "share": 0.4, "nitrogen": 0.2}, "what": "one periodic stack of amorphous Er₀.₆Al₀.₄O₁.₀₉N₀.₂₇ and GaN(0001), with two interfaces", "formula": "Al20Er30Ga120H18N136O60", "method": "Quenched from the melt with the learned potential PET-MAD, and partly relaxed in r²SCAN (our DFT code) with the channel's inner planes held. The barriers use this stack's line-up, HSE06 edges for the channel, and dielectric-dependent PBE0 edges for the vibrating glass. The channel is two mirrored halves, whose backs are capped with hydrogen and face each other across a gap.", "check_against_measurements": {"summary": "Barriers for holes were compared with 18 photoemission values from three groups, mostly of simple oxides on GaN. A change of insulator within one group's values was 0.63 eV off, against 1.03 eV for predicting no change, but among the metal oxides alone it was hardly better than predicting no change. Barriers for electrons failed the same check (1.6 eV off, no better than no change), and oxynitrides, the interface's own dipole and the other properties are unchecked.", "properties": {"barrier for holes": {"bar": "missed, with an error in a change of 0.63 eV, where 0.5 was allowed and predicting no change gives 1.03", "least_change_taken_as_resolved": "0.65 eV"}}, "failed": {"barrier for electrons": "an error in a change of 1.63 eV, against a bar of 0.50 and 1.60 for predicting no change"}}, "known_limit": "Against 12 measured cases on GaN and SiC, ten of this method's conduction edges were within about 0.8 eV, as often high as low. MgO's was about 3 eV too low, and that of an oxide of Al and Ti 1.5 eV too high. So a change in the barrier for electrons between insulators was no better than predicting none. Where our DFT code holds a lanthanide's 4f shell in the core, it uses pslibrary's PAW files with an added f projector. That projector was set by agreement with VASP, so a repeat in VASP isn't wholly independent.", "caveats": ["The learned potential treated Er as Y. DFT has Er with its 4f shell in the core, so the edges leave out any 4f levels.", "By our own rule, a cell is partly crystallised if its cations' strongest Bragg peak is over half a perfect crystal's. Glassy ones have 0.15 to 0.4 of it, and some lie between.", "The hybrid's gaps of these glasses can miss those of real films by about 2 eV either way. Silica's is 9.9 eV against a measured 8.9 (Afanas'ev and Stesmans, 2000), and MgO's barriers on GaN are 2.3 eV for holes and 0.1 for electrons, against a measured 1.2 and 2.8 (Supardan and colleagues, 2019)."], "quench_ps": 13.8, "partly_crystallised": false, "strongest_bragg_peak_of_the_cations": 0.202, "barriers_ev": {"electrons": 1.357, "holes": 0.097}, "r2scan_gap_at_one_k_point_ev": 1.739, "largest_force_left_ev_angstrom": 0.34, "structure_from_learned_potential": {"lattice_angstrom": [[9.567, 5.524, 0.0], [-9.567, 5.524, 0.0], [0.0, 0.0, 47.04]], "sites_fractional": [["Ga", 0.0042, 0.5136, 0.5975], ["Ga", 0.1752, 0.8558, 0.5954], ["Ga", 0.9967, 0.0029, 0.5981], ["Ga", 0.167, 0.3387, 0.596], ["Ga", 0.332, 0.6724, 0.5952], ["Ga", 0.3256, 0.1517, 0.5958], ["Ga", 0.4922, 0.4962, 0.5944], ["Ga", 0.6624, 0.8291, 0.597], ["Ga", 0.5095, 0.005, 0.5966], ["Ga", 0.6656, 0.3367, 0.598], ["Ga", 0.8285, 0.668, 0.5948], ["Ga", 0.8377, 0.1748, 0.5952], ["N", 0.1672, 0.6804, 0.5838], ["N", 0.3472, 0.0032, 0.5801], ["N", 0.1655, 0.1692, 0.5841], ["N", 0.3285, 0.5034, 0.5816], ["N", 0.5013, 0.8357, 0.5828], ["N", 0.4931, 0.3267, 0.584], ["N", 0.6611, 0.6643, 0.5817], ["N", 0.8309, 0.0021, 0.5839], ["N", 0.6712, 0.1726, 0.5827], ["N", 0.8342, 0.5029, 0.5827], ["N", 0.9988, 0.8378, 0.5836], ["N", 0.0029, 0.3438, 0.5835], ["Ga", 0.1664, 0.6683, 0.5415], ["Ga", 0.3357, 0.0003, 0.5398], ["Ga", 0.1666, 0.1671, 0.5416], ["Ga", 0.3326, 0.5003, 0.5406], ["Ga", 0.5004, 0.8341, 0.5413], ["Ga", 0.4996, 0.3319, 0.5417], ["Ga", 0.666, 0.6667, 0.5407], ["Ga", 0.833, 0.9999, 0.5417], ["Ga", 0.6667, 0.1674, 0.5413], ["Ga", 0.8334, 0.4997, 0.5414], ["Ga", 0.9997, 0.8338, 0.5413], ["Ga", 0.0004, 0.3351, 0.5413], ["N", 0.0, 0.5, 0.5276], ["N", 0.1667, 0.8333, 0.5276], ["N", 0.0, 0.0, 0.5276], ["N", 0.1667, 0.3333, 0.5276], ["N", 0.3333, 0.6667, 0.5276], ["N", 0.3333, 0.1667, 0.5276], ["N", 0.5, 0.5, 0.5276], ["N", 0.6667, 0.8333, 0.5276], ["N", 0.5, 0.0, 0.5276], ["N", 0.6667, 0.3333, 0.5276], ["N", 0.8333, 0.6667, 0.5276], ["N", 0.8333, 0.1667, 0.5276], ["Ga", 0.0, 0.5, 0.486], ["Ga", 0.1667, 0.8333, 0.486], ["Ga", 0.0, 0.0, 0.486], ["Ga", 0.1667, 0.3333, 0.486], ["Ga", 0.3333, 0.6667, 0.486], ["Ga", 0.3333, 0.1667, 0.486], ["Ga", 0.5, 0.5, 0.486], ["Ga", 0.6667, 0.8333, 0.486], ["Ga", 0.5, 0.0, 0.486], ["Ga", 0.6667, 0.3333, 0.486], ["Ga", 0.8333, 0.6667, 0.486], ["Ga", 0.8333, 0.1667, 0.486], ["N", 0.1667, 0.6667, 0.4724], ["N", 0.3333, 1.0, 0.4724], ["N", 0.1667, 0.1667, 0.4724], ["N", 0.3333, 0.5, 0.4724], ["N", 0.5, 0.8333, 0.4724], ["N", 0.5, 0.3333, 0.4724], ["N", 0.6667, 0.6667, 0.4724], ["N", 0.8333, 1.0, 0.4724], ["N", 0.6667, 0.1667, 0.4724], ["N", 0.8333, 0.5, 0.4724], ["N", 0.0, 0.8333, 0.4724], ["N", 1.0, 0.3333, 0.4724], ["Ga", 0.1667, 0.6667, 0.4308], ["Ga", 0.3333, 1.0, 0.4308], ["Ga", 0.1667, 0.1667, 0.4308], ["Ga", 0.3333, 0.5, 0.4308], ["Ga", 0.5, 0.8333, 0.4308], ["Ga", 0.5, 0.3333, 0.4308], ["Ga", 0.6667, 0.6667, 0.4308], ["Ga", 0.8333, 1.0, 0.4308], ["Ga", 0.6667, 0.1667, 0.4308], ["Ga", 0.8333, 0.5, 0.4308], ["Ga", 0.0, 0.8333, 0.4308], ["Ga", 1.0, 0.3333, 0.4308], ["N", 0.0, 0.5, 0.4172], ["N", 0.1667, 0.8333, 0.4172], ["N", 0.0, 0.0, 0.4172], ["N", 0.1667, 0.3333, 0.4172], ["N", 0.3333, 0.6667, 0.4172], ["N", 0.3333, 0.1667, 0.4172], ["N", 0.5, 0.5, 0.4172], ["N", 0.6667, 0.8333, 0.4172], ["N", 0.5, 0.0, 0.4172], ["N", 0.6667, 0.3333, 0.4172], ["N", 0.8333, 0.6667, 0.4172], ["N", 0.8333, 0.1667, 0.4172], ["Ga", 0.0, 0.5, 0.3756], ["Ga", 0.1667, 0.8333, 0.3756], ["Ga", 0.0, 0.0, 0.3756], ["Ga", 0.1667, 0.3333, 0.3756], ["Ga", 0.3333, 0.6667, 0.3756], ["Ga", 0.3333, 0.1667, 0.3756], ["Ga", 0.5, 0.5, 0.3756], ["Ga", 0.6667, 0.8333, 0.3756], ["Ga", 0.5, 0.0, 0.3756], ["Ga", 0.6667, 0.3333, 0.3756], ["Ga", 0.8333, 0.6667, 0.3756], ["Ga", 0.8333, 0.1667, 0.3756], ["N", 0.1667, 0.6667, 0.362], ["N", 0.3333, 1.0, 0.362], ["N", 0.1667, 0.1667, 0.362], ["N", 0.3333, 0.5, 0.362], ["N", 0.5, 0.8333, 0.362], ["N", 0.5, 0.3333, 0.362], ["N", 0.6667, 0.6667, 0.362], ["N", 0.8333, 1.0, 0.362], ["N", 0.6667, 0.1667, 0.362], ["N", 0.8333, 0.5, 0.362], ["N", 0.0, 0.8333, 0.362], ["N", 1.0, 0.3333, 0.362], ["H", 0.3333, 1.0, 0.3403], ["H", 0.1667, 0.1667, 0.3403], ["H", 0.3333, 0.5, 0.3403], ["H", 0.5, 0.8333, 0.3403], ["H", 0.6667, 0.6667, 0.3403], ["H", 0.6667, 0.1667, 0.3403], ["H", 0.8333, 0.5, 0.3403], ["H", 0.0, 0.8333, 0.3403], ["H", 1.0, 0.3333, 0.3403], ["Ga", 0.017, 0.5092, 0.9985], ["Ga", 0.1689, 0.8367, 0.9987], ["Ga", 0.9974, 0.9933, 0.9974], ["Ga", 0.1748, 0.3245, 0.9959], ["Ga", 0.3366, 0.6619, 0.0032], ["Ga", 0.3384, 0.1628, 0.0005], ["Ga", 0.5005, 0.5013, 0.0106], ["Ga", 0.6735, 0.8324, 0.9985], ["Ga", 0.5049, 0.9935, 0.9996], ["Ga", 0.6682, 0.3297, 0.0007], ["Ga", 0.8326, 0.653, 0.9992], ["Ga", 0.8397, 0.1809, 0.9986], ["N", 0.1759, 0.6756, 0.0145], ["N", 0.3389, 0.9976, 0.0133], ["N", 0.1664, 0.1559, 0.0125], ["N", 0.329, 0.49, 0.0163], ["N", 0.508, 0.8302, 0.014], ["N", 0.502, 0.3327, 0.0144], ["N", 0.6723, 0.667, 0.0138], ["N", 0.8368, 0.0055, 0.0111], ["N", 0.6678, 0.1636, 0.0139], ["N", 0.8394, 0.4933, 0.0137], ["N", 0.9954, 0.8269, 0.0122], ["N", 0.0127, 0.3374, 0.0122], ["Ga", 0.1669, 0.668, 0.0555], ["Ga", 0.3338, 0.9986, 0.0549], ["Ga", 0.166, 0.1655, 0.0543], ["Ga", 0.3295, 0.498, 0.0571], ["Ga", 0.5015, 0.8336, 0.0553], ["Ga", 0.5001, 0.3304, 0.0566], ["Ga", 0.6705, 0.6702, 0.0563], ["Ga", 0.8346, 0.0018, 0.054], ["Ga", 0.6671, 0.1657, 0.0551], ["Ga", 0.8348, 0.4992, 0.055], ["Ga", 0.0001, 0.8333, 0.0544], ["Ga", 0.0023, 0.3344, 0.054], ["N", 0.0, 0.5, 0.0688], ["N", 0.1667, 0.8333, 0.0688], ["N", 0.0, 0.0, 0.0688], ["N", 0.1667, 0.3333, 0.0688], ["N", 0.3333, 0.6667, 0.0688], ["N", 0.3333, 0.1667, 0.0688], ["N", 0.5, 0.5, 0.0688], ["N", 0.6667, 0.8333, 0.0688], ["N", 0.5, 0.0, 0.0688], ["N", 0.6667, 0.3333, 0.0688], ["N", 0.8333, 0.6667, 0.0688], ["N", 0.8333, 0.1667, 0.0688], ["Ga", 0.0, 0.5, 0.1104], ["Ga", 0.1667, 0.8333, 0.1104], ["Ga", 0.0, 0.0, 0.1104], ["Ga", 0.1667, 0.3333, 0.1104], ["Ga", 0.3333, 0.6667, 0.1104], ["Ga", 0.3333, 0.1667, 0.1104], ["Ga", 0.5, 0.5, 0.1104], ["Ga", 0.6667, 0.8333, 0.1104], ["Ga", 0.5, 0.0, 0.1104], ["Ga", 0.6667, 0.3333, 0.1104], ["Ga", 0.8333, 0.6667, 0.1104], ["Ga", 0.8333, 0.1667, 0.1104], ["N", 0.1667, 0.6667, 0.124], ["N", 0.3333, 1.0, 0.124], ["N", 0.1667, 0.1667, 0.124], ["N", 0.3333, 0.5, 0.124], ["N", 0.5, 0.8333, 0.124], ["N", 0.5, 0.3333, 0.124], ["N", 0.6667, 0.6667, 0.124], ["N", 0.8333, 1.0, 0.124], ["N", 0.6667, 0.1667, 0.124], ["N", 0.8333, 0.5, 0.124], ["N", 0.0, 0.8333, 0.124], ["N", 1.0, 0.3333, 0.124], ["Ga", 0.1667, 0.6667, 0.1656], ["Ga", 0.3333, 1.0, 0.1656], ["Ga", 0.1667, 0.1667, 0.1656], ["Ga", 0.3333, 0.5, 0.1656], ["Ga", 0.5, 0.8333, 0.1656], ["Ga", 0.5, 0.3333, 0.1656], ["Ga", 0.6667, 0.6667, 0.1656], ["Ga", 0.8333, 1.0, 0.1656], ["Ga", 0.6667, 0.1667, 0.1656], ["Ga", 0.8333, 0.5, 0.1656], ["Ga", 0.0, 0.8333, 0.1656], ["Ga", 1.0, 0.3333, 0.1656], ["N", 0.0, 0.5, 0.1792], ["N", 0.1667, 0.8333, 0.1792], ["N", 0.0, 0.0, 0.1792], ["N", 0.1667, 0.3333, 0.1792], ["N", 0.3333, 0.6667, 0.1792], ["N", 0.3333, 0.1667, 0.1792], ["N", 0.5, 0.5, 0.1792], ["N", 0.6667, 0.8333, 0.1792], ["N", 0.5, 0.0, 0.1792], ["N", 0.6667, 0.3333, 0.1792], ["N", 0.8333, 0.6667, 0.1792], ["N", 0.8333, 0.1667, 0.1792], ["Ga", 0.0, 0.5, 0.2209], ["Ga", 0.1667, 0.8333, 0.2209], ["Ga", 0.0, 0.0, 0.2209], ["Ga", 0.1667, 0.3333, 0.2209], ["Ga", 0.3333, 0.6667, 0.2209], ["Ga", 0.3333, 0.1667, 0.2209], ["Ga", 0.5, 0.5, 0.2209], ["Ga", 0.6667, 0.8333, 0.2209], ["Ga", 0.5, 0.0, 0.2209], ["Ga", 0.6667, 0.3333, 0.2209], ["Ga", 0.8333, 0.6667, 0.2209], ["Ga", 0.8333, 0.1667, 0.2209], ["N", 0.1667, 0.6667, 0.2345], ["N", 0.3333, 1.0, 0.2345], ["N", 0.1667, 0.1667, 0.2345], ["N", 0.3333, 0.5, 0.2345], ["N", 0.5, 0.8333, 0.2345], ["N", 0.5, 0.3333, 0.2345], ["N", 0.6667, 0.6667, 0.2345], ["N", 0.8333, 1.0, 0.2345], ["N", 0.6667, 0.1667, 0.2345], ["N", 0.8333, 0.5, 0.2345], ["N", 0.0, 0.8333, 0.2345], ["N", 1.0, 0.3333, 0.2345], ["H", 0.3333, 1.0, 0.2561], ["H", 0.1667, 0.1667, 0.2561], ["H", 0.3333, 0.5, 0.2561], ["H", 0.5, 0.8333, 0.2561], ["H", 0.6667, 0.6667, 0.2561], ["H", 0.6667, 0.1667, 0.2561], ["H", 0.8333, 0.5, 0.2561], ["H", 0.0, 0.8333, 0.2561], ["H", 1.0, 0.3333, 0.2561], ["O", 0.5498, 0.4033, 0.8561], ["O", 0.511, 0.1284, 0.7968], ["Al", 0.1326, 0.7191, 0.9395], ["O", 0.652, 0.8088, 0.6358], ["Er", 0.4502, 0.5343, 0.8723], ["N", 0.0536, 0.5525, 0.9597], ["N", 0.758, 0.843, 0.7558], ["Al", 0.6816, 0.1861, 0.6496], ["O", 0.6448, 0.9459, 0.9066], ["N", 0.876, 0.565, 0.6853], ["Er", 0.4087, 0.3552, 0.8135], ["N", 0.4208, 0.962, 0.7085], ["Er", 0.9047, 0.6909, 0.8277], ["Er", 0.8476, 0.7524, 0.9305], ["Er", 0.2196, 0.9666, 0.7158], ["Al", 0.5973, 0.1139, 0.7129], ["Er", 0.4379, 0.404, 0.9423], ["O", 0.7991, 0.2738, 0.798], ["N", 0.9292, 0.1839, 0.8342], ["Al", 0.0134, 0.5715, 0.8835], ["O", 0.9914, 0.0084, 0.6375], ["Al", 0.1707, 0.6585, 0.8227], ["O", 0.5126, 0.3844, 0.7714], ["O", 0.2151, 0.6994, 0.6962], ["O", 0.947, 0.053, 0.898], ["N", 0.492, 0.5888, 0.8088], ["O", 0.5905, 0.2765, 0.7182], ["Er", 0.7466, 0.8738, 0.8714], ["O", 0.646, 0.3145, 0.9622], ["O", 0.8461, 0.4366, 0.7381], ["O", 0.1585, 0.6803, 0.8598], ["O", 0.8966, 0.8748, 0.8409], ["O", 0.3603, 0.6271, 0.9667], ["O", 0.2328, 0.0028, 0.6261], ["Al", 0.9436, 0.9057, 0.7515], ["O", 0.318, 0.6613, 0.6342], ["O", 0.9846, 0.1761, 0.6833], ["N", 0.3958, 0.6747, 0.7405], ["Er", 0.0466, 0.2689, 0.8743], ["O", 0.9788, 0.7849, 0.7313], ["Er", 0.432, 0.3458, 0.7275], ["O", 0.3385, 0.7279, 0.8097], ["Al", 0.3227, 0.5142, 0.6489], ["Al", 0.6984, 0.4892, 0.8803], ["O", 0.635, 0.9262, 0.8143], ["O", 0.4984, 0.7541, 0.86], ["O", 0.3695, 0.1687, 0.9611], ["Al", 0.1383, 0.1803, 0.7606], ["N", 0.2139, 0.3374, 0.7262], ["Er", 0.3649, 0.8537, 0.8797], ["N", 0.2142, 0.3114, 0.9567], ["Al", 0.5002, 0.7507, 0.8212], ["O", 0.0882, 0.4902, 0.8062], ["Al", 0.9167, 0.746, 0.695], ["Er", 0.6573, 0.6158, 0.7736], ["O", 0.4983, 0.0592, 0.8618], ["Al", 0.1245, 0.186, 0.7024], ["Er", 0.2827, 0.5346, 0.7785], ["Er", 0.0093, 0.6316, 0.7617], ["Er", 0.624, 0.6231, 0.6608], ["O", 0.8623, 0.5392, 0.863], ["Al", 0.8276, 0.5089, 0.6475], ["O", 0.2794, 0.734, 0.9197], ["Al", 0.1296, 0.0016, 0.6549], ["O", 0.7995, 0.8016, 0.6858], ["Er", 0.9479, 0.3105, 0.7272], ["O", 0.3466, 0.2697, 0.9082], ["Al", 0.007, 0.3017, 0.6575], ["Er", 0.4282, 0.8311, 0.6679], ["Er", 0.801, 0.9814, 0.6645], ["Er", 0.3936, 0.1817, 0.8708], ["Er", 0.1869, 0.0846, 0.9347], ["N", 0.6841, 0.3408, 0.6377], ["O", 0.0769, 0.8541, 0.6768], ["N", 0.6381, 0.5497, 0.719], ["Er", 0.6675, 0.3081, 0.7699], ["O", 0.2774, 0.1148, 0.8296], ["O", 0.6953, 0.8263, 0.9582], ["O", 0.997, 0.676, 0.9127], ["N", 0.6999, 0.6589, 0.8913], ["Er", 0.6544, 0.1229, 0.8293], ["O", 0.6161, 0.8912, 0.6897], ["Al", 0.3336, 0.7938, 0.7293], ["O", 0.1068, 0.7591, 0.8067], ["O", 0.2905, 0.1339, 0.749], ["Er", 0.7628, 0.0249, 0.7748], ["N", 0.059, 0.0015, 0.7817], ["O", 0.2591, 0.3448, 0.8557], ["O", 0.7963, 0.6383, 0.6333], ["O", 0.7211, 0.1741, 0.6848], ["O", 0.1605, 0.3642, 0.6365], ["O", 0.2241, 0.3074, 0.7896], ["O", 0.707, 0.1325, 0.7428], ["O", 0.8497, 0.195, 0.6362], ["Er", 0.8287, 0.0463, 0.9366], ["Er", 0.518, 0.137, 0.9345], ["Al", 0.057, 0.5887, 0.6773], ["O", 0.9773, 0.2187, 0.7696], ["Er", 0.4954, 0.7793, 0.9372], ["N", 0.0144, 0.4219, 0.9002], ["O", 0.5169, 0.9749, 0.9604], ["O", 0.048, 0.4284, 0.6843], ["O", 0.0011, 0.5425, 0.6382], ["O", 0.6603, 0.3533, 0.9057], ["Er", 0.0593, 0.0767, 0.824], ["Al", 0.268, 0.5281, 0.7146], ["Al", 0.7374, 0.458, 0.7126], ["O", 0.0334, 0.0573, 0.7286], ["O", 0.2217, 0.13, 0.6823], ["O", 0.4041, 0.5548, 0.916], ["O", 0.8437, 0.2212, 0.959], ["O", 0.2303, 0.8311, 0.7528], ["N", 0.8152, 0.5731, 0.7888], ["N", 0.3983, 0.5774, 0.6838], ["Al", 0.9693, 0.3041, 0.8038], ["O", 0.9777, 0.9784, 0.9564], ["O", 0.1188, 0.5134, 0.7433], ["Er", 0.1872, 0.4831, 0.9359], ["O", 0.4524, 0.4861, 0.6325], ["Er", 0.8465, 0.4214, 0.9383], ["Er", 0.6046, 0.7419, 0.7193], ["Er", 0.2769, 0.9944, 0.7881], ["O", 0.3229, 0.0151, 0.9054], ["O", 0.5438, 0.0212, 0.6363], ["O", 0.796, 0.6026, 0.9609], ["O", 0.1575, 0.8638, 0.9593]]}, "structure_after_r2scan": {"lattice_angstrom": [[9.567, 5.524, 0.0], [-9.567, 5.524, 0.0], [0.0, 0.0, 47.04]], "sites_fractional": [["Ga", 0.0025, 0.5147, 0.5985], ["Ga", 0.174, 0.8558, 0.596], ["Ga", 0.9955, 0.0021, 0.5987], ["Ga", 0.1655, 0.34, 0.5969], ["Ga", 0.3316, 0.6746, 0.5951], ["Ga", 0.3246, 0.1527, 0.5966], ["Ga", 0.4926, 0.4975, 0.5949], ["Ga", 0.6618, 0.8302, 0.5974], ["Ga", 0.5075, 0.0044, 0.5971], ["Ga", 0.6652, 0.3369, 0.5982], ["Ga", 0.8266, 0.6678, 0.5955], ["Ga", 0.8355, 0.1744, 0.596], ["N", 0.1653, 0.6799, 0.5839], ["N", 0.345, 0.0035, 0.5805], ["N", 0.1642, 0.1702, 0.5846], ["N", 0.3275, 0.5038, 0.5819], ["N", 0.5012, 0.8369, 0.5827], ["N", 0.4922, 0.3275, 0.5841], ["N", 0.6606, 0.6656, 0.5819], ["N", 0.8308, 0.0029, 0.5841], ["N", 0.6695, 0.1719, 0.5828], ["N", 0.8336, 0.5039, 0.5828], ["N", 0.9977, 0.8375, 0.5838], ["N", 0.0013, 0.3441, 0.584], ["Ga", 0.1659, 0.6683, 0.5418], ["Ga", 0.3356, 0.0004, 0.5402], ["Ga", 0.1664, 0.1673, 0.542], ["Ga", 0.3324, 0.5003, 0.541], ["Ga", 0.5007, 0.8345, 0.5414], ["Ga", 0.4993, 0.3319, 0.542], ["Ga", 0.6659, 0.6669, 0.541], ["Ga", 0.8329, 0.0001, 0.542], ["Ga", 0.6666, 0.1672, 0.5416], ["Ga", 0.8335, 0.5, 0.5417], ["Ga", 0.9995, 0.8337, 0.5417], ["Ga", 0.0002, 0.3353, 0.5418], ["N", 0.0, 0.5, 0.5276], ["N", 0.1667, 0.8333, 0.5276], ["N", 0.0, 0.0, 0.5276], ["N", 0.1667, 0.3333, 0.5276], ["N", 0.3333, 0.6667, 0.5276], ["N", 0.3333, 0.1667, 0.5276], ["N", 0.5, 0.5, 0.5276], ["N", 0.6667, 0.8333, 0.5276], ["N", 0.5, 0.0, 0.5276], ["N", 0.6667, 0.3333, 0.5276], ["N", 0.8333, 0.6667, 0.5276], ["N", 0.8333, 0.1667, 0.5276], ["Ga", 0.0, 0.5, 0.486], ["Ga", 0.1667, 0.8333, 0.486], ["Ga", 0.0, 0.0, 0.486], ["Ga", 0.1667, 0.3333, 0.486], ["Ga", 0.3333, 0.6667, 0.486], ["Ga", 0.3333, 0.1667, 0.486], ["Ga", 0.5, 0.5, 0.486], ["Ga", 0.6667, 0.8333, 0.486], ["Ga", 0.5, 0.0, 0.486], ["Ga", 0.6667, 0.3333, 0.486], ["Ga", 0.8333, 0.6667, 0.486], ["Ga", 0.8333, 0.1667, 0.486], ["N", 0.1667, 0.6667, 0.4724], ["N", 0.3333, 1.0, 0.4724], ["N", 0.1667, 0.1667, 0.4724], ["N", 0.3333, 0.5, 0.4724], ["N", 0.5, 0.8333, 0.4724], ["N", 0.5, 0.3333, 0.4724], ["N", 0.6667, 0.6667, 0.4724], ["N", 0.8333, 1.0, 0.4724], ["N", 0.6667, 0.1667, 0.4724], ["N", 0.8333, 0.5, 0.4724], ["N", 0.0, 0.8333, 0.4724], ["N", 1.0, 0.3333, 0.4724], ["Ga", 0.1667, 0.6667, 0.4308], ["Ga", 0.3333, 1.0, 0.4308], ["Ga", 0.1667, 0.1667, 0.4308], ["Ga", 0.3333, 0.5, 0.4308], ["Ga", 0.5, 0.8333, 0.4308], ["Ga", 0.5, 0.3333, 0.4308], ["Ga", 0.6667, 0.6667, 0.4308], ["Ga", 0.8333, 1.0, 0.4308], ["Ga", 0.6667, 0.1667, 0.4308], ["Ga", 0.8333, 0.5, 0.4308], ["Ga", 0.0, 0.8333, 0.4308], ["Ga", 1.0, 0.3333, 0.4308], ["N", 0.0, 0.5, 0.4172], ["N", 0.1667, 0.8333, 0.4172], ["N", 0.0, 0.0, 0.4172], ["N", 0.1667, 0.3333, 0.4172], ["N", 0.3333, 0.6667, 0.4172], ["N", 0.3333, 0.1667, 0.4172], ["N", 0.5, 0.5, 0.4172], ["N", 0.6667, 0.8333, 0.4172], ["N", 0.5, 0.0, 0.4172], ["N", 0.6667, 0.3333, 0.4172], ["N", 0.8333, 0.6667, 0.4172], ["N", 0.8333, 0.1667, 0.4172], ["Ga", 0.0, 0.5, 0.3756], ["Ga", 0.1667, 0.8333, 0.3756], ["Ga", 0.0, 0.0, 0.3756], ["Ga", 0.1667, 0.3333, 0.3756], ["Ga", 0.3333, 0.6667, 0.3756], ["Ga", 0.3333, 0.1667, 0.3756], ["Ga", 0.5, 0.5, 0.3756], ["Ga", 0.6667, 0.8333, 0.3756], ["Ga", 0.5, 0.0, 0.3756], ["Ga", 0.6667, 0.3333, 0.3756], ["Ga", 0.8333, 0.6667, 0.3756], ["Ga", 0.8333, 0.1667, 0.3756], ["N", 0.1667, 0.6667, 0.362], ["N", 0.3333, 1.0, 0.362], ["N", 0.1667, 0.1667, 0.362], ["N", 0.3333, 0.5, 0.362], ["N", 0.5, 0.8333, 0.362], ["N", 0.5, 0.3333, 0.362], ["N", 0.6667, 0.6667, 0.362], ["N", 0.8333, 1.0, 0.362], ["N", 0.6667, 0.1667, 0.362], ["N", 0.8333, 0.5, 0.362], ["N", 0.0, 0.8333, 0.362], ["N", 1.0, 0.3333, 0.362], ["H", 0.3333, 1.0, 0.3403], ["H", 0.1667, 0.1667, 0.3403], ["H", 0.3333, 0.5, 0.3403], ["H", 0.5, 0.8333, 0.3403], ["H", 0.6667, 0.6667, 0.3403], ["H", 0.6667, 0.1667, 0.3403], ["H", 0.8333, 0.5, 0.3403], ["H", 0.0, 0.8333, 0.3403], ["H", 1.0, 0.3333, 0.3403], ["Ga", 0.0144, 0.5084, 0.9992], ["Ga", 0.1665, 0.8358, 0.9987], ["Ga", 0.9958, 0.9914, 0.9989], ["Ga", 0.1717, 0.3254, 0.9956], ["Ga", 0.3361, 0.6628, 0.0023], ["Ga", 0.3345, 0.1641, 0.9982], ["Ga", 0.4985, 0.5, 0.0078], ["Ga", 0.6702, 0.8309, 0.9985], ["Ga", 0.5034, 0.9922, 0.9987], ["Ga", 0.6666, 0.3277, 0.9995], ["Ga", 0.8306, 0.6529, 0.9987], ["Ga", 0.8389, 0.1787, 0.9989], ["N", 0.1752, 0.6757, 0.0144], ["N", 0.3378, 0.9999, 0.0122], ["N", 0.1657, 0.1571, 0.0124], ["N", 0.3291, 0.4916, 0.0155], ["N", 0.506, 0.8302, 0.014], ["N", 0.5001, 0.3314, 0.013], ["N", 0.6699, 0.6656, 0.0135], ["N", 0.8341, 0.0035, 0.0118], ["N", 0.6659, 0.1617, 0.0135], ["N", 0.836, 0.4921, 0.0135], ["N", 0.9945, 0.8249, 0.013], ["N", 0.0102, 0.337, 0.0127], ["Ga", 0.1672, 0.6682, 0.0553], ["Ga", 0.334, 0.9995, 0.0542], ["Ga", 0.1665, 0.1659, 0.0541], ["Ga", 0.3302, 0.4982, 0.0563], ["Ga", 0.5013, 0.8338, 0.0551], ["Ga", 0.4999, 0.3308, 0.0557], ["Ga", 0.6694, 0.6691, 0.0557], ["Ga", 0.8338, 0.0015, 0.0541], ["Ga", 0.6667, 0.1654, 0.0547], ["Ga", 0.8342, 0.4989, 0.0547], ["Ga", 0.9996, 0.8324, 0.0545], ["Ga", 0.002, 0.3341, 0.0541], ["N", 0.0, 0.5, 0.0688], ["N", 0.1667, 0.8333, 0.0688], ["N", 0.0, 0.0, 0.0688], ["N", 0.1667, 0.3333, 0.0688], ["N", 0.3333, 0.6667, 0.0688], ["N", 0.3333, 0.1667, 0.0688], ["N", 0.5, 0.5, 0.0688], ["N", 0.6667, 0.8333, 0.0688], ["N", 0.5, 0.0, 0.0688], ["N", 0.6667, 0.3333, 0.0688], ["N", 0.8333, 0.6667, 0.0688], ["N", 0.8333, 0.1667, 0.0688], ["Ga", 0.0, 0.5, 0.1104], ["Ga", 0.1667, 0.8333, 0.1104], ["Ga", 0.0, 0.0, 0.1104], ["Ga", 0.1667, 0.3333, 0.1104], ["Ga", 0.3333, 0.6667, 0.1104], ["Ga", 0.3333, 0.1667, 0.1104], ["Ga", 0.5, 0.5, 0.1104], ["Ga", 0.6667, 0.8333, 0.1104], ["Ga", 0.5, 0.0, 0.1104], ["Ga", 0.6667, 0.3333, 0.1104], ["Ga", 0.8333, 0.6667, 0.1104], ["Ga", 0.8333, 0.1667, 0.1104], ["N", 0.1667, 0.6667, 0.124], ["N", 0.3333, 1.0, 0.124], ["N", 0.1667, 0.1667, 0.124], ["N", 0.3333, 0.5, 0.124], ["N", 0.5, 0.8333, 0.124], ["N", 0.5, 0.3333, 0.124], ["N", 0.6667, 0.6667, 0.124], ["N", 0.8333, 1.0, 0.124], ["N", 0.6667, 0.1667, 0.124], ["N", 0.8333, 0.5, 0.124], ["N", 0.0, 0.8333, 0.124], ["N", 1.0, 0.3333, 0.124], ["Ga", 0.1667, 0.6667, 0.1656], ["Ga", 0.3333, 1.0, 0.1656], ["Ga", 0.1667, 0.1667, 0.1656], ["Ga", 0.3333, 0.5, 0.1656], ["Ga", 0.5, 0.8333, 0.1656], ["Ga", 0.5, 0.3333, 0.1656], ["Ga", 0.6667, 0.6667, 0.1656], ["Ga", 0.8333, 1.0, 0.1656], ["Ga", 0.6667, 0.1667, 0.1656], ["Ga", 0.8333, 0.5, 0.1656], ["Ga", 0.0, 0.8333, 0.1656], ["Ga", 1.0, 0.3333, 0.1656], ["N", 0.0, 0.5, 0.1792], ["N", 0.1667, 0.8333, 0.1792], ["N", 0.0, 0.0, 0.1792], ["N", 0.1667, 0.3333, 0.1792], ["N", 0.3333, 0.6667, 0.1792], ["N", 0.3333, 0.1667, 0.1792], ["N", 0.5, 0.5, 0.1792], ["N", 0.6667, 0.8333, 0.1792], ["N", 0.5, 0.0, 0.1792], ["N", 0.6667, 0.3333, 0.1792], ["N", 0.8333, 0.6667, 0.1792], ["N", 0.8333, 0.1667, 0.1792], ["Ga", 0.0, 0.5, 0.2209], ["Ga", 0.1667, 0.8333, 0.2209], ["Ga", 0.0, 0.0, 0.2209], ["Ga", 0.1667, 0.3333, 0.2209], ["Ga", 0.3333, 0.6667, 0.2209], ["Ga", 0.3333, 0.1667, 0.2209], ["Ga", 0.5, 0.5, 0.2209], ["Ga", 0.6667, 0.8333, 0.2209], ["Ga", 0.5, 0.0, 0.2209], ["Ga", 0.6667, 0.3333, 0.2209], ["Ga", 0.8333, 0.6667, 0.2209], ["Ga", 0.8333, 0.1667, 0.2209], ["N", 0.1667, 0.6667, 0.2345], ["N", 0.3333, 1.0, 0.2345], ["N", 0.1667, 0.1667, 0.2345], ["N", 0.3333, 0.5, 0.2345], ["N", 0.5, 0.8333, 0.2345], ["N", 0.5, 0.3333, 0.2345], ["N", 0.6667, 0.6667, 0.2345], ["N", 0.8333, 1.0, 0.2345], ["N", 0.6667, 0.1667, 0.2345], ["N", 0.8333, 0.5, 0.2345], ["N", 0.0, 0.8333, 0.2345], ["N", 1.0, 0.3333, 0.2345], ["H", 0.3333, 1.0, 0.2561], ["H", 0.1667, 0.1667, 0.2561], ["H", 0.3333, 0.5, 0.2561], ["H", 0.5, 0.8333, 0.2561], ["H", 0.6667, 0.6667, 0.2561], ["H", 0.6667, 0.1667, 0.2561], ["H", 0.8333, 0.5, 0.2561], ["H", 0.0, 0.8333, 0.2561], ["H", 1.0, 0.3333, 0.2561], ["O", 0.5304, 0.4011, 0.856], ["O", 0.496, 0.1359, 0.7973], ["Al", 0.1237, 0.7132, 0.9397], ["O", 0.654, 0.8134, 0.6362], ["Er", 0.4563, 0.5603, 0.868], ["N", 0.0466, 0.5466, 0.9603], ["N", 0.7525, 0.8479, 0.7577], ["Al", 0.6749, 0.1831, 0.6503], ["O", 0.6599, 0.9459, 0.9079], ["N", 0.867, 0.5665, 0.6864], ["Er", 0.3924, 0.3611, 0.8153], ["N", 0.4145, 0.9594, 0.7094], ["Er", 0.8861, 0.6583, 0.8313], ["Er", 0.8404, 0.7459, 0.9292], ["Er", 0.2204, 0.9739, 0.7165], ["Al", 0.5903, 0.1208, 0.7145], ["Er", 0.3972, 0.3732, 0.9326], ["O", 0.7876, 0.2557, 0.8027], ["N", 0.9506, 0.1711, 0.8385], ["Al", 0.9944, 0.5541, 0.885], ["O", 0.9871, 0.0009, 0.6379], ["Al", 0.1543, 0.6471, 0.8241], ["O", 0.515, 0.3943, 0.7749], ["O", 0.2094, 0.6781, 0.6984], ["O", 0.9377, 0.9848, 0.9041], ["N", 0.4974, 0.6013, 0.8132], ["O", 0.5783, 0.2799, 0.721], ["Er", 0.7496, 0.8708, 0.8741], ["O", 0.6492, 0.299, 0.961], ["O", 0.836, 0.4455, 0.74], ["O", 0.1309, 0.6732, 0.8608], ["O", 0.8722, 0.8384, 0.8417], ["O", 0.3588, 0.6368, 0.9654], ["O", 0.2316, 0.0058, 0.6268], ["Al", 0.9379, 0.9138, 0.7518], ["O", 0.3207, 0.6702, 0.6339], ["O", 0.9831, 0.1703, 0.682], ["N", 0.3902, 0.6742, 0.7408], ["Er", 0.0828, 0.2803, 0.8756], ["O", 0.9774, 0.7965, 0.7318], ["Er", 0.4259, 0.3508, 0.7331], ["O", 0.3225, 0.724, 0.8107], ["Al", 0.3264, 0.5237, 0.6482], ["Al", 0.6653, 0.4753, 0.8826], ["O", 0.6161, 0.9311, 0.8112], ["O", 0.4905, 0.7745, 0.8607], ["O", 0.3525, 0.1677, 0.9578], ["Al", 0.1215, 0.1792, 0.7637], ["N", 0.2124, 0.3583, 0.7232], ["Er", 0.333, 0.8476, 0.8793], ["N", 0.2055, 0.3175, 0.9566], ["Al", 0.4898, 0.7592, 0.8216], ["O", 0.08, 0.4733, 0.8129], ["Al", 0.9176, 0.7502, 0.6955], ["Er", 0.6503, 0.6233, 0.778], ["O", 0.4715, 0.0515, 0.8624], ["Al", 0.1214, 0.1943, 0.7032], ["Er", 0.2639, 0.5368, 0.7785], ["Er", 0.997, 0.6447, 0.7636], ["Er", 0.6228, 0.632, 0.6621], ["O", 0.8291, 0.5052, 0.8684], ["Al", 0.8209, 0.5092, 0.6485], ["O", 0.273, 0.7352, 0.9195], ["Al", 0.1275, 0.0003, 0.656], ["O", 0.8017, 0.807, 0.6866], ["Er", 0.9502, 0.3311, 0.7319], ["O", 0.2501, 0.2318, 0.9018], ["Al", 0.0008, 0.3004, 0.6586], ["Er", 0.4336, 0.8327, 0.6695], ["Er", 0.8009, 0.9815, 0.6651], ["Er", 0.3806, 0.1824, 0.8719], ["Er", 0.1558, 0.0533, 0.9318], ["N", 0.6831, 0.3396, 0.6375], ["O", 0.0809, 0.8515, 0.6777], ["N", 0.6255, 0.552, 0.7204], ["Er", 0.6739, 0.3256, 0.7739], ["O", 0.2631, 0.1206, 0.8314], ["O", 0.6854, 0.8252, 0.9586], ["O", 0.9868, 0.6677, 0.9134], ["N", 0.6855, 0.6516, 0.8925], ["Er", 0.6152, 0.1072, 0.8286], ["O", 0.6198, 0.8937, 0.6905], ["Al", 0.3256, 0.7933, 0.7308], ["O", 0.0835, 0.7429, 0.808], ["O", 0.2853, 0.1344, 0.7495], ["Er", 0.7549, 0.0336, 0.7748], ["N", 0.0549, 0.0019, 0.7826], ["O", 0.27, 0.388, 0.8526], ["O", 0.7881, 0.6362, 0.6337], ["O", 0.7062, 0.1727, 0.6855], ["O", 0.1586, 0.3723, 0.6376], ["O", 0.2372, 0.3274, 0.7847], ["O", 0.7078, 0.1466, 0.744], ["O", 0.8445, 0.1914, 0.6369], ["Er", 0.8282, 0.033, 0.9384], ["Er", 0.4976, 0.1268, 0.9352], ["Al", 0.0467, 0.5835, 0.6787], ["O", 0.9721, 0.219, 0.7729], ["Er", 0.4931, 0.7778, 0.9347], ["N", 0.0085, 0.4114, 0.9017], ["O", 0.5078, 0.9676, 0.9594], ["O", 0.0178, 0.4162, 0.6858], ["O", 0.9974, 0.5479, 0.639], ["O", 0.5669, 0.3259, 0.9068], ["Er", 0.0347, 0.034, 0.8267], ["Al", 0.2897, 0.5451, 0.7113], ["Al", 0.725, 0.4609, 0.7143], ["O", 0.0282, 0.074, 0.7311], ["O", 0.2121, 0.1254, 0.6841], ["O", 0.3881, 0.548, 0.9126], ["O", 0.8491, 0.2148, 0.9594], ["O", 0.2245, 0.8373, 0.7538], ["N", 0.7993, 0.5632, 0.7913], ["N", 0.4128, 0.6014, 0.6815], ["Al", 0.9618, 0.2903, 0.8096], ["O", 0.9714, 0.9691, 0.9595], ["O", 0.0916, 0.5185, 0.7537], ["Er", 0.1868, 0.4884, 0.9359], ["O", 0.4554, 0.4917, 0.6329], ["Er", 0.8522, 0.4044, 0.9396], ["Er", 0.6084, 0.748, 0.7211], ["Er", 0.2693, 0.0039, 0.7871], ["O", 0.3041, 0.0089, 0.9056], ["O", 0.5387, 0.0176, 0.6366], ["O", 0.7932, 0.6019, 0.9609], ["O", 0.1517, 0.8585, 0.9593]]}, "definitions": "The barrier for holes is the channel's valence edge less the insulator's, and that for electrons is the insulator's conduction edge less the channel's. By our own rule, the glass's valence edge passes over one filled level for every 20 anions, which in oxides usually puts it 0.2 to 0.7 eV under the highest, and with nitrogen can put it further. Its conduction edge passes over up to as many empty levels that are spread over fewer than ten atoms.", "run_times": ["r²SCAN and HSE06 on the channel's crystal in our DFT code (4 atoms): 11 s on 16 vCPUs (Intel Xeon).", "melt, quench and vibrations of the glass with PET-MAD, 6 runs (111 atoms): 1,157 to 2,436 s each on 4 vCPUs (AMD EPYC, Intel Xeon).", "r²SCAN relaxation of the glass in our DFT code, 6 runs (111 atoms): 177 to 427 s each on 16 vCPUs (AMD EPYC, Intel Xeon).", "levels of the glass in our DFT code, once with HSE06 and twice with dielectric-dependent PBE0, 6 runs (111 atoms): 336 to 546 s each on 16 vCPUs (Intel Xeon).", "melt and quench of the insulator on the channel with PET-MAD, 10 runs (294 atoms): 498 to 1,694 s each on 16 vCPUs (AMD EPYC, Intel Xeon).", "r²SCAN relaxation of the stack in our DFT code, 10 runs (384 atoms): 398 to 1,455 s each on 16 vCPUs (Intel Xeon)."]}